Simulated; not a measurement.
{"film": "amorphous Ga–Zn oxide (Ga:Zn = 5:1)", "defect": "an oxygen vacancy", "method": "Plane-wave PAW DFT in VASP 6.6.1, with the potentials In_d, Ga_d_GW, Zn, O and H, at 450 eV, in a periodic amorphous cell of about 72 metal atoms, made self-consistent at the one k-point (¼, ¼, ¼). Each run begins with a rough one in PBEsol, which in a charged cell gives a BRMIX warning, as it starts from neutral atoms. Every run is a single point at a structure that r²SCAN relaxed in our DFT code, in a cell that a learned potential had quenched. A defect's structure is a minimum from a search about one site. It needn't be the lowest there, nor its charge the stable one. The cell has one defect for about 100 O, and a uniform background cancels any charge. Its O are matched to the perfect film's by the least movement, which also names any vacant site, and a distance from the defect is from the nearest of that site and its H. The O K edge is the absorption of X-rays by one O's 1s electron, in the dipole approximation, as the mean of three polarisations. The cell is made self-consistent, without spin, with a whole 1s electron or half of one taken from that O and from the cell, in the meta-GGA r²SCAN or LAK. With that density held, the empty levels are found at four special k-points. A line's energy is its level, plus the cost in total energy of the whole hole in the same functional, plus one constant for each method, which puts crystalline ZnO's highest peak at 537.6 eV, the median of seven published spectra, which span 1.1 eV. Lines are Gaussians, 1 eV wide at half height, and there are no vibrations or excitations of a second electron. Everything is for 528 to 548 eV. The edge is where the cross-section first reaches 0.25 Mb, the mean energy is weighted by it, and a peak is a maximum that stands out by 3% of the highest. An initial-state shift is the depth of r²SCAN's 1s level with no hole, less the mean in the perfect cell. For that, the levels of the half of the atoms that lie furthest from the defect are aligned with the perfect cell's. The O is the hydroxyl's, or at a vacancy the one within 4 Å whose level the vacancy changes most, up or down. It's compared with the O at the same site of the perfect film. A film's spectrum would be the mean over all its O. The initial-state shifts aren't corrected for the charged defect's periodic images or background. In, Ga and Zn count as bonded to O within 2.65, 2.35 and 2.5 Å, and to H within 2.45, 2.2 and 2.25, and H to O within 1.3.", "film's_making": "The film is modelled by 8 cubic, periodic and stoichiometric cells of 174 atoms, with no surface and no hydrogen of their own. A learned potential cooled each from a melt, at 10 K/ps from 1,900 to 700 K, at no pressure. r²SCAN relaxed the cells to zero pressure, though a cube keeps a shear stress of about 1 GPa, and aged them: it put a vacancy (neutral, and +2) or a proton at each O, or a hydride beside each metal atom, relaxed, undid that and relaxed again, and kept any form that was over 0.04 eV lower with no O–O or metal–metal bond. A wider search can still find lower ones. A sputtered or ALD film isn't made so, and its structure may differ.", "known_errors": "At three sites in r²SCAN with a whole hole, a 3×3×3 mesh in place of the four k-points changed the cross-section by 1% on average, and moved the edge and peaks by at most 0.1 eV, though a faint peak can come or go. No larger cell was tried, and no second code has repeated a spectrum.", "lab_check": "Six measured peaks of crystalline β-Ga₂O₃, In₂O₃ and Mg(OH)₂ were compared with our nearest ones. On the scale that we had fixed beforehand, from the highest peaks of ZnO and MgO, r²SCAN's with a whole hole were 1.0 eV off on average, or 30% of the peaks' spacing, which misses our bar of 15%. That matched different peaks of MgO, so after seeing the spectra we set the scale here on ZnO alone. On it the miss is 0.5 eV (15%) with a whole hole in either functional, which is no fresh test. Half a hole does as well on the oxides, but gives no separate first peak in the hydroxide. The heights weren't checked, and we found no measured spectrum of a film like these or of a defect.", "series": "O K edges: oxygen vacancies in amorphous Ga–Zn oxide (Ga:Zn = 5:1)", "cell": {"name": "cell 8, site 132", "atoms_with_no_defect": "Ga60 Zn12 O102", "side_Å": 12.8, "film's_density_g/cm³": 5.2}, "charge": "+2", "metals_about_the_vacant_site_in_the_perfect_film": "Ga2Zn", "atoms_within_4_Å_of_the_defect_or_described_below,_by_their_numbers_in_this_cell,_xyz_in_Å": "the vacant site: 0.00 0.00 0.00; Ga 11: 0.98 0.29 1.29; O 130: 0.68 -1.43 0.60; O 96: 1.02 1.91 0.40; Ga 39: -0.88 -2.18 0.04; O 81: -2.35 0.17 -1.40; O 138: -0.14 0.78 2.69; Zn 67: -1.40 1.92 -1.54; O 112: 0.46 1.76 -2.19; O 74: -1.11 -2.24 -1.78; O 135: -2.49 -1.77 0.80; Ga 33: 2.11 2.28 -1.33; O 155: 2.66 0.23 2.07; O 98: 3.20 0.79 -0.99; Ga 46: 0.69 0.49 -3.46; Ga 41: -3.56 -0.60 -0.19; O 114: 1.88 -0.83 -3.03; Ga 10: -2.16 -1.07 -2.88; Ga 50: 2.23 -2.97 0.73; Zn 68: -1.10 2.51 2.61; O 166: 3.11 -2.16 -0.70; Ga 5: 1.46 3.50 1.25", "O": "atom 112", "is": "the most changed O within 4 Å", "neighbours_(and_how_many_O_each_metal_has)": "Ga at 1.81 Å (4 O), Ga at 1.93 Å (5 O), Zn at 1.97 Å (4 O)", "from_the_defect_Å": 2.85, "in_the_perfect_film": "Ga at 1.79 Å (4 O), Ga at 1.93 Å (5 O), Zn at 2.00 Å (4 O)", "moved_from_there_Å": 0.13, "initial-state_shift_in_r²SCAN_eV": 0.01, "of_which_the_change_from_the_perfect_film_eV": 0.42, "absorption_in_the_perfect_film": {"cross-section_in_Mb_at_every_0.5_eV_from_528_eV": {"r²SCAN, whole hole": "0.00 0.00 0.00 0.00 0.00 0.00 0.02 0.07 0.18 0.33 0.56 0.83 1.10 1.20 1.11 0.91 0.84 0.95 0.92 0.73 0.56 0.50 0.53 0.53 0.47 0.46 0.50 0.50 0.48 0.47 0.45 0.43 0.37 0.35 0.35 0.31 0.29 0.31 0.35 0.36 0.37", "r²SCAN, half a hole": "0.00 0.00 0.00 0.00 0.00 0.01 0.02 0.06 0.13 0.25 0.39 0.59 0.85 1.10 1.17 1.04 1.05 1.20 1.18 0.97 0.79 0.71 0.70 0.67 0.61 0.63 0.65 0.62 0.59 0.56 0.56 0.51 0.46 0.45 0.40 0.35 0.36 0.38 0.40 0.41 0.43", "LAK, whole hole": "0.00 0.00 0.00 0.00 0.00 0.00 0.03 0.09 0.20 0.36 0.57 0.84 1.10 1.21 1.11 0.91 0.89 0.94 0.83 0.63 0.47 0.44 0.50 0.51 0.46 0.45 0.49 0.49 0.48 0.48 0.44 0.40 0.35 0.34 0.33 0.29 0.28 0.32 0.34 0.35 0.36"}, "peaks_in_eV_(and_Mb)": {"r²SCAN, whole hole": "534.5 (1.20), 536.7 (0.96), 539.2 (0.54), 541.3 (0.51)", "r²SCAN, half a hole": "534.8 (1.18), 536.7 (1.22), 540.9 (0.65)", "LAK, whole hole": "534.5 (1.21), 536.4 (0.94), 539.3 (0.52), 541.2 (0.49)"}, "edge_eV": {"r²SCAN, whole hole": 532.27, "r²SCAN, half a hole": 532.5, "LAK, whole hole": 532.2}, "mean_energy_eV": {"r²SCAN, whole hole": 538.52, "r²SCAN, half a hole": 538.96, "LAK, whole hole": 538.45}}, "absorption_with_the_defect": {"cross-section_in_Mb_at_every_0.5_eV_from_528_eV": {"r²SCAN, whole hole": "0.00 0.00 0.00 0.00 0.00 0.00 0.00 0.02 0.08 0.22 0.53 0.90 1.20 1.41 1.30 1.03 0.93 0.89 0.76 0.64 0.54 0.47 0.44 0.49 0.47 0.45 0.49 0.50 0.44 0.41 0.41 0.41 0.40 0.34 0.31 0.31 0.31 0.33 0.33 0.34 0.39", "r²SCAN, half a hole": "0.00 0.00 0.00 0.00 0.00 0.00 0.01 0.03 0.09 0.21 0.37 0.55 0.80 1.15 1.38 1.31 1.22 1.21 1.10 0.91 0.74 0.62 0.66 0.68 0.60 0.60 0.63 0.58 0.52 0.50 0.53 0.53 0.45 0.39 0.37 0.35 0.36 0.36 0.36 0.40 0.45", "LAK, whole hole": "0.00 0.00 0.00 0.00 0.00 0.00 0.01 0.03 0.10 0.28 0.61 0.96 1.24 1.41 1.24 1.03 0.94 0.81 0.66 0.57 0.49 0.42 0.42 0.47 0.45 0.44 0.49 0.50 0.44 0.41 0.40 0.40 0.38 0.32 0.30 0.29 0.30 0.32 0.32 0.34 0.39"}, "peaks_in_eV_(and_Mb)": {"r²SCAN, whole hole": "534.6 (1.42), 539.6 (0.49), 541.3 (0.50)", "r²SCAN, half a hole": "535.1 (1.39), 539.3 (0.69), 540.9 (0.63)", "LAK, whole hole": "534.5 (1.41), 541.3 (0.50)"}, "edge_eV": {"r²SCAN, whole hole": 532.56, "r²SCAN, half a hole": 532.64, "LAK, whole hole": 532.45}, "mean_energy_eV": {"r²SCAN, whole hole": 538.44, "r²SCAN, half a hole": 538.85, "LAK, whole hole": 538.35}}, "change_from_the_perfect_film_eV": {"edge": {"r²SCAN, whole hole": 0.3, "r²SCAN, half a hole": 0.13, "LAK, whole hole": 0.25}, "mean energy": {"r²SCAN, whole hole": -0.08, "r²SCAN, half a hole": -0.11, "LAK, whole hole": -0.1}}, "run_times": ["r²SCAN ground state, with core levels and field gradients, in VASP, 2 runs (173 to 174 atoms): 723 to 838 s each on 16 vCPUs (Intel Xeon).", "r²SCAN single point with a core hole, and its absorption at that density, in VASP, 2 runs (173 to 174 atoms): 1,772 to 2,854 s each on 16 vCPUs (AMD EPYC, Intel Xeon).", "r²SCAN single point with half a core hole, and its absorption at that density, in VASP, 2 runs (173 to 174 atoms): 1,903 to 1,906 s each on 16 vCPUs (AMD EPYC, Intel Xeon).", "LAK single point with a core hole, and its absorption at that density, in VASP, 2 runs (173 to 174 atoms): 1,569 to 1,820 s each on 16 vCPUs (AMD EPYC, Intel Xeon).", "LAK ground state, with core levels and field gradients, in VASP, 2 runs (173 to 174 atoms): 578 to 752 s each on 16 vCPUs (AMD EPYC)."]}